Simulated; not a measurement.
{"formula": "BiGaSeO6", "space_group": "P-31c", "property": "band gap", "method": {"name": "HSE06, without phonons or spin–orbit coupling, but for the values that name the coupling", "program": "dft", "known_error": "In our tests on 56 compounds of Tl, Pb or Bi, HSE06 without spin–orbit coupling missed the measured gap by 0.5 eV on average, and was usually too wide."}, "notes": ["HSE06's band edges were sought on its k-mesh, at points where the ground state's bands lie at or near their edges, and where its own levels pointed to a narrower gap. So a place that symmetry doesn't fix is usually taken from those bands, and is only rough.", "The change that spin–orbit coupling makes to the gap is from HSE06 made self-consistent with it.", "In our tests on 16 gaps under 4 eV, HSE06 with the coupling was 0.2 eV narrower than measured on average, and it can be 1 eV narrower in an ionic crystal.", "Coordinates of k are in the reciprocal axes of the conventional cell."], "structure": {"cell": {"a": 5.015, "c": 9.937}, "sites": [["Bi", "2b", 0, 0, 0], ["Ga", "2c", "1/3", "2/3", 0.25], ["Se", "2d", "2/3", "1/3", 0.25], ["O", "12i", 0.0238, 0.3875, 0.6459]], "relaxed_in": "r²SCAN", "starting_structure": "a calculated one from the Alexandria database"}, "values": {"band_gap_eV": 3.11, "gap_type": "indirect", "valence_top_at": "near k = (0.33, 0.33, 0.33)", "conduction_bottom_at": "Γ", "least_direct_gap_eV": 3.53, "least_direct_gap_at": "near k = (0.34, 0.31, 0.34)", "band_gap_with_spin_orbit_eV": 2.72, "least_direct_gap_with_spin_orbit_eV": 2.93}, "ground_state": {"method": "r²SCAN", "program": "dft", "energy_above_hull_meV_per_atom": 58, "band_gap_eV": 2.24, "band_gap_with_spin_orbit_eV": 1.94, "magnetic_order": "none"}, "run_times": {"this_property": ["HSE06 single point with band energies, 2 runs (18 atoms): 20 s (32 k-points, bands at 2 k-points) and 25 s (48 k-points, bands at 1 k-point) on 16 vCPUs (AMD EPYC).", "HSE06+SOC single point with band energies (18 atoms, 32 k-points, bands at 2 k-points): 2.1 min on 32 vCPUs (AMD EPYC).", "Together these used 81 vCPU-minutes."]}}